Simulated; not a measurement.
{"reaction": "HfEt → Hf + Et", "what": "Loss of Et from ethylhafnium as a radical, in the gas", "ligands": {"Et": "ethyl"}, "about": "Each species is calculated as one uncharged molecule in vacuum, in its lowest form found, whatever its form in a real solid, liquid or vapour. Molecules are chosen to fill series, and some have never been made.", "series": ["Loss of Et from MEt as a radical, in the gas", "Loss of X from HfX as a radical, in the gas", "Loss of Et from HfEtₙ as a radical, in the gas"], "method": {"program": "The DFT code, in Gaussian basis sets, with all electrons and scalar relativity (X2C).", "structures": "Shapes, conformers and spins were searched with the learned potential OrbMol-v2. The lowest few of each spin were then relaxed in PBE0-D3(BJ), which also gave the harmonic vibrations. That used x2c-TZVPPall on C and H, and the energies' basis on other atoms.", "energies": "Single points on those structures, each with a search for lower electronic states, in x2c-TZVPPall (quadruple zeta from K on) with added diffuse functions, and with no counterpoise correction. Open shells are unrestricted, and so is a singlet where that lowers it. Each species has the spin that is lowest in ωB97M-V, which is the main method. ωB97M(2) is a double hybrid. Its second-order term can fail badly for a partly filled d shell, above all in the first row.", "CCSD(T)": "On restricted Hartree–Fock orbitals, in x2c-TZVPPall, plus MP2's change on going to x2c-QZVPPall with added diffuse functions. Hf to Hg instead have cc-pwCVTZ-PP and cc-pwCVQZ-PP, with core potentials. The valence is correlated, with any shells just under it, and the rest is frozen. It isn't extrapolated to a complete basis.", "thermal_terms": "An ideal gas at 1 bar, of rigid rotors with PBE0-D3(BJ)'s unscaled harmonic vibrations. The entropy of modes under about 100 cm⁻¹ is damped by Grimme's formula. Only one conformer counts, so entropies and free energies of floppy molecules are rough. All the methods share these terms, and the spin–orbit shift.", "charges_and_bond_orders": "Intrinsic charges and spin populations come from the DFT code's own form of intrinsic atomic orbitals, and bond orders are Wiberg–Mayer indices in similar orbitals.", "spin_orbit_coupling": "Only degenerate radicals' first-order lowering is counted, from their PBE0 orbitals, or for a free atom from the DFT code's built-in PBE atom."}, "check_against_measurements": "This reaction counts as unchecked, as the check had too few cases like it. On 30 measured transition metals' bond enthalpies (nearly all to F, Cl or methyl, and none of them to Zr or Hf), ωB97M-V is off by a mean of 18 kJ/mol (4.8%), and passes the marks that were set beforehand.", "check_of_the_search": "Of 139 random reactions that were searched again, with 2.5 times the effort and other random starts, 0 of 263 species and 2 of 32 saddles came out over 4 kJ/mol lower. The largest fall in a barrier was 41 kJ/mol (13%). The reaction enthalpies moved by a mean of 0.1 kJ/mol (0.04%). That leaves out 1 whose repeat hadn't ended.", "doubts": ["Hf has a degenerate ground state, whose spin–orbit lowering (about 37 kJ/mol to first order) is treated only roughly, and may be missed in part or wholly. Every method shares that error."], "products_less_reactants": {"enthalpy_at_298_K_kJ_per_mol": {"ωB97M-V": 223.1, "PBE0-D3(BJ)": 223.7, "r²SCAN-D4": 217.9, "ωB97M(2)": 232.1, "CCSD(T)": 227.7}, "agreement": "The 5 values agree on its sign. They span 14 kJ/mol, or 6% of ωB97M-V's.", "its_parts_kJ_per_mol": {"ωB97M-V electronic energy": 262.4, "spin–orbit shift": -36.7, "PBE0-D3(BJ) zero-point energy": -5.5, "heating to 298 K": 2.9}, "PBE0-D3(BJ)_entropy_at_298_K_J_per_mol_K": 119, "ωB97M-V_Gibbs_energy_at_1_bar_kJ_per_mol": {"298 K": 188, "500 K": 162, "700 K": 137}, "D3(BJ)_dispersion's_part_of_PBE0's_value_kJ_per_mol": 7.1}, "the_broken_bond_in_PBE0-D3(BJ)": {"ligand": "Et", "distances_Å": {"Hf–C": 2.129}, "bond_order": 1.0, "relaxed_force_constant_N_per_m": 176, "ligand's_intrinsic_charge_e": -0.3, "ligand's_Bader_charge_e": -0.52, "electronic_energy_to_part_the_unrelaxed_fragments_kJ_per_mol": 292, "their_relaxation_afterwards_kJ_per_mol": {"the rest": 0, "the ligand": -31}}, "ceilings_on_the_rate": {"method": "A rough ceiling, as no path was searched: the equilibrium constant, times the rate at which the two products would rejoin if every collision of hard spheres 5 Å across did so, and at most kT/h. A barrier to rejoining, a change of spin or the need to line up makes the real rate lower, perhaps by powers of ten. It's the forward rate alone, in the high-pressure limit, so a small molecule at a reactor's pressure can be far slower, and a surface far faster. The rates aren't checked against measurements, and an error of 10 kJ/mol changes one 8-fold at 300 °C. The methods share their entropies, whose error can be tenfold too, and isn't in the spread.", "200 °C": {"log10_of_the_rate_per_s": {"ωB97M-V": -8.4, "PBE0-D3(BJ)": -8.5, "r²SCAN-D4": -7.8, "ωB97M(2)": -9.4, "CCSD(T)": -8.9}, "spread_across_methods_in_powers_of_ten": 1.6, "in_ωB97M-V": {"set_by": "the products' parting", "ΔH_kJ_per_mol": 223, "log10_of_the_prefactor_of_exp(−ΔH/RT)_per_s": 16.3}}, "300 °C": {"log10_of_the_rate_per_s": {"ωB97M-V": -4.1, "PBE0-D3(BJ)": -4.2, "r²SCAN-D4": -3.6, "ωB97M(2)": -4.9, "CCSD(T)": -4.5}, "spread_across_methods_in_powers_of_ten": 1.3, "in_ωB97M-V": {"set_by": "the products' parting", "ΔH_kJ_per_mol": 224, "log10_of_the_prefactor_of_exp(−ΔH/RT)_per_s": 16.3}}, "400 °C": {"log10_of_the_rate_per_s": {"ωB97M-V": -1.1, "PBE0-D3(BJ)": -1.1, "r²SCAN-D4": -0.7, "ωB97M(2)": -1.8, "CCSD(T)": -1.4}, "spread_across_methods_in_powers_of_ten": 1.1, "in_ωB97M-V": {"set_by": "the products' parting", "ΔH_kJ_per_mol": 224, "log10_of_the_prefactor_of_exp(−ΔH/RT)_per_s": 16.3}}}, "species": [{"species": "HfEt", "name": "ethylhafnium", "formula": "C2H5Hf", "spin": "doublet", "⟨S²⟩_in_ωB97M-V": 0.763, "spins_tried": ["doublet", "quartet"], "starts_relaxed": {"by the learned potential": 34, "by DFT, until clearly higher": 10}, "in_PBE0-D3(BJ)": {"bonds_to_the_centre": [{"ligand": "Et", "count": 1, "distances_Å": {"Hf–C": 2.129}, "bond_order": 1.0, "relaxed_force_constant_N_per_m": 176, "ligand's_intrinsic_charge_e": -0.3}], "centre's_charge_e": {"intrinsic": 0.3, "Bader": 0.52}, "centre's_intrinsic_spin_population": 1.03, "dipole_moment_D": 0.16, "highest_filled_level_eV": -4.37, "orbital_gap_eV": 2.88, "zero_point_energy_kJ_per_mol": 161.4, "entropy_at_298_K_J_per_mol_K": 323, "strongest_harmonic_infrared_bands_[cm⁻¹,km/mol]": [[418, 18], [1196, 20], [2929, 20], [3033, 35], [3094, 20]], "atoms_Å": "Hf 0.000 0.000 0.000; C 0.886 0.689 -3.033; C 0.689 1.204 -1.615; H -0.047 0.305 -3.451; H 1.612 -0.127 -3.063; H 1.247 1.468 -3.711; H -0.041 2.034 -1.573; H 1.628 1.600 -1.183"}}, {"species": "Hf", "name": "hafnium atom", "formula": "Hf", "spin": "triplet", "⟨S²⟩_in_ωB97M-V": 2.003, "spins_tried": ["singlet", "triplet", "quintet"], "electronic_energies_of_other_low_spins_over_this_one_kJ_per_mol": {"broken-symmetry singlet (a mixture of spins, with ⟨S²⟩ = 1.00 in ωB97M-V)": {"ωB97M-V": 28.6, "PBE0-D3(BJ)": 30.5, "r²SCAN-D4": 19.1, "ωB97M(2)": 29.6}}, "in_PBE0-D3(BJ)": {"centre's_intrinsic_spin_population": 2.0, "dipole_moment_D": 0.0, "highest_filled_level_eV": -4.44, "orbital_gap_eV": 2.96, "zero_point_energy_kJ_per_mol": 0.0, "entropy_at_298_K_J_per_mol_K": 187, "atoms_Å": "Hf 0.000 0.000 0.000"}}, {"species": "Et", "name": "ethyl radical", "formula": "C2H5", "smiles": "[CH2]C", "spin": "doublet", "⟨S²⟩_in_ωB97M-V": 0.753}], "run_times": ["search over shapes, conformers and spins, with the learned potential OrbMol-v2, 2 runs (7 to 8 atoms): 14 to 26 s each on 4 vCPUs (AMD EPYC, Intel Xeon).", "PBE0-D3(BJ) relaxations and vibrations, in the DFT code, 3 runs (1 to 8 atoms): 20 to 1,839 s each on 4 vCPUs (AMD EPYC, Intel Xeon).", "single points in four functionals, with PBE0's charges and bond orders, in the DFT code, 4 runs (1 to 8 atoms): 19 to 387 s each on 4 vCPUs (AMD EPYC).", "PBE0 single points without and with spin–orbit coupling, in the DFT code, 3 runs (1 to 8 atoms): 6 to 55 s each on 4 vCPUs (AMD EPYC).", "CCSD(T) in a triple-zeta basis, and MP2 in a quadruple-zeta one, in the DFT code (8 atoms): 284 s on 8 vCPUs (AMD EPYC).", "CCSD(T) in a triple-zeta basis, and MP2 in a quadruple-zeta one, in the DFT code, 2 runs (1 to 7 atoms): 9 to 37 s each on 4 vCPUs (AMD EPYC).", "PBE0-D3(BJ) single points of the two unrelaxed fragments, in the DFT code (1 atoms): 16 s on 4 vCPUs (AMD EPYC)."]}